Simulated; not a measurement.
{"formula": "C13H18BrNO", "space_group": "P2_1", "property": "Bader charges", "method": {"name": "r²SCAN+rVV10, with Bader's analysis of the density", "program": "our DFT code", "known_error": "In our tests on over 100 crystals, our DFT code's and VASP's mean charges of an element differed by 0.01 e in the median, and by about 0.3 e at most, in perchlorates, where our DFT code's match a calculation with all the electrons."}, "notes": ["Sites are numbered by element in the order of the structure's list, and are given only where an element's atoms differ by 0.05 e or more.", "A Bader charge is not an oxidation state: in a salt it's usually smaller, and in an alloy it also counts how the atoms share the space.", "Our own script averages the atoms' charges, and gives any maximum of the density on a bond between two like atoms of a non-metal or metalloid to those atoms.", "The remaining notes are on the crystal's structure and ground state.", "In a crystal of molecules, the gap in r²SCAN+rVV10 was typically 35 to 45% narrower than by G₀W₀ in our tests."], "values": {"mean_charges_e": {"C": 0.1, "H": 0.06, "O": -1.19, "N": -1.06, "Br": -0.1}, "charges_of_unlike_sites_e": {"C1": 0.57, "C2": 0.37, "C3": -0.01, "C4": -0.04, "C5": -0.04, "C6": -0.03, "C7": 0.32, "C8": 0.0, "C9": 0.0, "C10": 0.32, "C11": -0.12, "C12": 0.01, "C13": 0.01, "H1": 0.05, "H2": 0.0, "H3": 0.6, "H4": 0.05, "H5": -0.01, "H6": 0.0, "H7": 0.02, "H8": 0.08, "H9": 0.01, "H10": 0.06, "H11": 0.0, "H12": 0.02, "H13": 0.02, "H14": 0.0, "H15": 0.06, "H16": 0.01, "H17": 0.0, "H18": 0.01}, "mean_basin_volumes_Å3": {"C": 9.2, "H": 6.5, "O": 15.0, "N": 9.4, "Br": 38.8}}, "structure": {"cell": {"a": 8.826, "b": 7.134, "c": 9.756, "beta": 97.54}, "sites": [["C", "2a", 0.0221, 0, 0.3596], ["C", "2a", 0.0671, 0.1653, 0.2721], ["C", "2a", 0.0685, 0.7568, 0.8121], ["C", "2a", 0.0889, 0.3677, 0.7242], ["C", "2a", 0.0909, 0.7306, 0.9548], ["C", "2a", 0.1734, 0.8657, 0.7519], ["C", "2a", 0.2164, 0.4521, 0.2697], ["C", "2a", 0.2139, 0.8118, 0.037], ["C", "2a", 0.2967, 0.949, 0.8327], ["C", "2a", 0.301, 0.2241, 0.4315], ["C", "2a", 0.3153, 0.9206, 0.9747], ["C", "2a", 0.3385, 0.5509, 0.3689], ["C", "2a", 0.4084, 0.3923, 0.465], ["H", "2a", 0.0107, 0.6444, 1.0023], ["H", "2a", 0.0499, 0.3294, 0.8221], ["H", "2a", 0.0749, 0.4611, 0.4729], ["H", "2a", 0.0994, 0.2404, 0.6645], ["H", "2a", 0.128, 0.9215, 0.3939], ["H", "2a", 0.137, 0.1031, 0.1978], ["H", "2a", 0.1216, 0.5429, 0.2292], ["H", "2a", 0.1573, 0.8869, 0.6409], ["H", "2a", 0.2009, 0.4339, 0.7477], ["H", "2a", 0.2315, 0.7903, 0.1477], ["H", "2a", 0.2655, 0.3909, 0.1813], ["H", "2a", 0.2747, 0.1501, 0.5235], ["H", "2a", 0.285, 0.6554, 0.4285], ["H", "2a", 0.3517, 0.123, 0.3654], ["H", "2a", 0.3772, 0.0351, 0.7862], ["H", "2a", 0.4145, 0.433, 0.5735], ["H", "2a", 0.4223, 0.6224, 0.3147], ["H", "2a", 0.5241, 0.3569, 0.4458], ["O", "2a", 0.0399, 0.5698, 0.5241], ["N", "2a", 0.1608, 0.3043, 0.3557], ["Br", "2a", 0.4862, 0.0264, 0.0864]], "relaxed_in": "r²SCAN+rVV10", "starting_structure": "a measured one from the Crystallography Open Database"}, "ground_state": {"method": "r²SCAN+rVV10", "program": "our DFT code", "energy_above_hull_meV_per_atom": 182, "magnetic_order": "none"}, "notes_on_the_results": {"notes": ["The remaining notes are on the crystal's structure and ground state.", "Its volume ends 8% smaller than in the measured structure from which it began. The calculation leaves out thermal and zero-point expansion."]}, "run_times": {"this_property": ["Our DFT code, r²SCAN+rVV10 single point with Bader charges (68 atoms, 72 k-points): 56 s on 16 vCPUs (AMD EPYC)."]}}